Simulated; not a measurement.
{"property": "core-level binding energies and their shifts (XPS)", "surface": "bare α-Al₂O₃(1-102)", "species": "aniline (aniline), adsorbed whole. Its N is bonded to 1 Al of the surface. It donates 1 hydrogen bond.", "structure_from": "r²SCAN+rVV10 in our DFT code relaxed it, after a search with a learned potential. It's the lowest structure found in which the adsorbate stays whole, and its reactions, which may lead lower, weren't searched for. In that functional it lies at -1.97 eV from the clean slab and the free adsorbate.", "series": ["Core levels after adsorption of aniline on bare Al₂O₃, changing its form and face", "Core levels after adsorption of aniline on α-Al₂O₃(1-102), changing how the surface is ended"], "slab": "The slab was cut from the bulk crystal, with 3 layers of five planes, of which the lowest is held. Its back is bare and relaxed. Here its cell has 90 O, 60 Al, N, 6 C and 7 H in all, on 1.22 nm², which makes 0.82 of the added species per nm².", "definition": "A binding energy is the energy that takes one electron out of that atom's core shell, with the other electrons relaxed and the nuclei held, as in the main line of an X-ray photoelectron spectrum (XPS). It counts from the clean face's vacuum level, with the substrate's own lines held where they are on the clean face, as spectra are aligned in practice. A measured spectrum counts from the sample's Fermi level, and so lies several eV lower, so it's the distances between the lines here, the substrate's included, that compare with one. A shift is this line less the other, so that a positive one is a higher binding energy. Its initial-state part is the change in the depth of the shell's Kohn–Sham level without a hole, and its final-state part is the rest, which is negative where the hole is better screened. Satellites, multiplets and vibrations are left out.", "method": "Plane-wave PAW DFT in VASP 6.6.1, in r²SCAN, HSE06 and PBEsol, all on that one structure, with a cutoff of 450 eV, real-space projectors, Gaussian smearing of 0.05 eV, the Γ point, and the Coulomb kernel cut off across the vacuum. The PAW files are O, Al_GW, N_GW, C and H. Each energy is the difference of two self-consistent total energies, with and without the hole (ΔSCF). The hole is spherical and has no spin, and the rest of the core is frozen. The runs have no spin. The electron leaves the slab. Our own classical correction turns the thin slab, with a hole in every cell, into a thick solid with one hole. It treats the hole as a charge in a layered dielectric (after Komsa and Pasquarello, Phys. Rev. Lett. 110, 095505, 2013), whose permittivity is the slab's own answer to a field in r²SCAN. With a hole the bands' fillings are held, with few or no empty bands, so VASP's warnings of too few bands and of their order are expected. The energy is minimised until a step gains under 3 meV, or for at most 16 steps (twice, if those still gain over 30), in PBEsol from the ground state's orbitals, and then in each other functional from the last one's. That aims at the state which grows out of the ground state, though where the hole pulls an empty level down, electrons can drift into it. Charges are Bader's, from critic2, and count the hole's own. They're only a rough guide to a shift, since a hole makes its atom's basin swell, and the border between two atoms of one element moves easily. So a species' gain of Bader electrons overstates what the hole draws from the slab, most of all where its atom is bonded to the surface. A bond here is a distance within about 0.4 Å of the sum of two covalent radii.", "scale": "The calculation gives only differences, so each functional is made to match one measured line of each element, which no shift depends on: N 1s at 405.52 eV in NH3 gas (as given by Jana and Herbert, 2023); C 1s at 290.84 eV in CH4 gas (as given by Wang and Chong, 2025); Al 2p3/2 at 72.7 eV from the Fermi level in aluminium (as given by Preobrajenski et al., 2021), with HSE06 made to match r²SCAN on AlCl3 gas instead; O 1s at 539.9 eV in H2O gas (as given by Ozaki et al., 2016). ", "known_errors": "Our lab check was on OH, water and small molecules on oxides, half of them on TiO₂. r²SCAN missed 14 measured shifts between two lines of one element in one sample by 0.30 eV on average, or 11% of their mean size (HSE06 by 0.31 eV and PBEsol by 0.29 eV), and by 1.1 at most, and had the right sign in 14 of the 14 of 0.2 eV or more. It missed 4 distances between lines of unlike elements by 0.34 eV on average, or 0.16% (HSE06 by 0.26 eV and PBEsol by 0.53 eV), and by 0.5 at most. That met our own marks. The scale of Al is set in a metallic crystal, and carries over to other materials less well. On such scales r²SCAN's binding energies of gases were off from measurements by -0.1 to +0.1 eV for Sn, -1.2 to -0.3 eV for Ti, -1.1 to -0.3 eV for Cr, +0.3 to +0.4 eV for Fe and +0.2 to +0.9 eV for Co (at most 0.3%), and no other element was tested. A distance between such a line and another element's has that error too, and shifts between like compounds should be surer. On the molecules by which we chose the PAW files, r²SCAN's shifts differed on average from those of all-electron PySCF, whose whole core relaxes, by 0.04 eV for N (1%; 8 molecules; 0.02 eV in the final-state part alone), 0.05 eV for C (1%; 10 molecules; 0.03 eV in the final-state part alone), 0.15 eV for Al (6%; 6 molecules; 0.09 eV in the final-state part alone) and 0.03 eV for O (2%; 8 molecules; 0.05 eV in the final-state part alone). In tests on a few insulators and semiconductors, a line moved by 0.03 eV on average and 0.16 at most with the holes twice as far apart, at the same coverage (21 holes, in PBEsol); by 0.03 eV on average and 0.10 at most with a thicker slab (9 holes, in PBEsol); by 0.01 eV on average and 0.08 at most with a finer k-mesh (15 holes, in PBEsol); by 0.03 eV on average and 0.13 at most with a cutoff of 600 eV and exact projectors (9 holes, in r²SCAN). Between our thin slabs of one compound, the distance of the substrate's own lines from each other varies by up to about 0.4 eV (0.7 in SrTiO₃). No shift of a surface species from a free molecule was checked against measurements, and such a one also has the error of the face's vacuum level. The lines are for this coverage, and include the field of the species in the other cells. In three PBEsol tests outside metals, a quarter of the coverage moved a line by 0.14 to 0.37 eV, or 14 to 27% of the species' change to the vacuum level. A line also depends on its structure: bonds 0.02 Å shorter moved one molecule's Hf 4f by 0.22 eV.", "substrate": {"about": "Its own lines are of a hole on one atom near the clean slab's middle, which is only 4 Å under its outermost atoms, moved by their initial-state shifts to the mean of that element's atoms there.", "binding_energy_eV": {"Al 2p3/2": {"r²SCAN": 79.17, "HSE06": 79.05, "PBEsol": 78.95}, "O 1s": {"r²SCAN": 536.02, "HSE06": 535.91, "PBEsol": 536.13}}, "standard_deviation_of_those_atoms'_levels_in_r²SCAN_eV": {"Al": 0.0, "O": 0.06}, "electronic_permittivity_in_the_slab's_middle_in_r²SCAN": 3.1, "change_of_the_vacuum_level_from_the_clean_face's_in_r²SCAN_eV": -0.77}, "lines": [{"line": "N 1s", "atom": "N1", "which_is": "N in aniline, bonded to 2 H and C, and to Al of the surface", "atoms_like_it_with_itself": 1, "bond_lengths_ang": {"H": [1.02, 1.03], "C": [1.44], "surface Al": [2.06]}, "hydrogen_bonds": ["donated to O, 1.95 Å from the H"], "height_over_the_clean_face's_outermost_heavy_atom_ang": 1.6, "binding_energy_eV": {"r²SCAN": 405.84, "HSE06": 405.89, "PBEsol": 405.81}, "shifts": [{"from": "free aniline's N bonded to 2 H and C", "eV": {"r²SCAN": 0.56, "HSE06": 0.62, "PBEsol": 0.5}, "initial-state_part_in_r²SCAN_eV": 1.66, "final-state_part_in_r²SCAN_eV": -1.1}], "in_r²SCAN": {"bader_charge_without_and_with_the_hole_e": [-1.38, -1.32], "species'_gain_of_bader_electrons_with_the_hole": 0.15, "correction_for_the_hole's_images_already_included_eV": 2.92}}, {"line": "C 1s", "atom": "C2", "which_is": "C in aniline, bonded to 2 C and N", "atoms_like_it_with_itself": 1, "bond_lengths_ang": {"C": [1.39, 1.39], "N": [1.44]}, "height_over_the_clean_face's_outermost_heavy_atom_ang": 2.2, "binding_energy_eV": {"r²SCAN": 291.54, "HSE06": 291.6, "PBEsol": 291.55}, "shifts": [{"from": "free aniline's C bonded to N and 2 C", "eV": {"r²SCAN": 0.2, "HSE06": 0.2, "PBEsol": 0.15}, "initial-state_part_in_r²SCAN_eV": 1.3, "final-state_part_in_r²SCAN_eV": -1.1}], "in_r²SCAN": {"bader_charge_without_and_with_the_hole_e": [0.36, -0.86], "species'_gain_of_bader_electrons_with_the_hole": 0.13, "correction_for_the_hole's_images_already_included_eV": 3.01}}, {"line": "C 1s", "atom": "C3", "which_is": "C in aniline, bonded to H and 2 C", "atoms_like_it_with_itself": 5, "bond_lengths_ang": {"H": [1.09], "C": [1.39, 1.4]}, "height_over_the_clean_face's_outermost_heavy_atom_ang": 2.1, "binding_energy_eV": {"r²SCAN": 290.24, "HSE06": 290.29, "PBEsol": 290.28}, "shifts": [{"from": "free aniline's C bonded to H and 2 C (the one at 289.86 eV in r²SCAN, 1.39 and 1.40 Å from its heavy neighbours)", "eV": {"r²SCAN": 0.38, "HSE06": 0.37, "PBEsol": 0.32}, "initial-state_part_in_r²SCAN_eV": 1.29, "final-state_part_in_r²SCAN_eV": -0.91}], "in_r²SCAN": {"bader_charge_without_and_with_the_hole_e": [-0.09, -1.33], "species'_gain_of_bader_electrons_with_the_hole": 0.12, "range_of_the_like_atoms'_initial-state_shifts_from_this_one_eV": [-0.11, 0.08], "correction_for_the_hole's_images_already_included_eV": 3.0}}, {"line": "Al 2p3/2", "atom": "Al4", "which_is": "surface Al bonded to 5 O, and to N of the species", "atoms_like_it_with_itself": 1, "bond_lengths_ang": {"O": [1.79, 1.85, 1.94, 2.0, 2.04], "species N": [2.06]}, "height_over_the_clean_face's_outermost_heavy_atom_ang": -0.2, "binding_energy_eV": {"r²SCAN": 79.15, "HSE06": 79.06, "PBEsol": 78.93}, "shifts": [{"from": "the substrate's own line", "eV": {"r²SCAN": -0.02, "HSE06": 0.01, "PBEsol": -0.02}, "initial-state_part_in_r²SCAN_eV": -0.09, "final-state_part_in_r²SCAN_eV": 0.07}], "in_r²SCAN": {"bader_charge_without_and_with_the_hole_e": [2.5, 2.92], "correction_for_the_hole's_images_already_included_eV": 2.68}}], "agreement_of_the_functionals": {"shifts_whose_sign_they_agree_on": 3, "shifts_whose_sign_they_disagree_on": 0, "other_shifts_within_0.1_eV_of_zero_in_one_or_more": 1, "their_mean_span": "0.06 eV, or 22% of the shifts' mean size"}, "clean_face's_top_atoms'_binding_energies_in_r²SCAN_eV": ["Al bonded to 5 O, 0.4 Å deep: 79.54", "Al bonded to 6 O, 1.7 Å deep: 79.37"], "structure": {"about": "In Å, with z along the outward normal. The atoms with lines are numbered, and the rest of the species and the slab's nearest atoms follow.", "cell_ang": [[10.798, 0.0, 0.0], [0.674, 11.272, 0.0], [0.0, 0.0, 23.0]], "atoms": ["N1 0.00 0.00 0.00", "C2 0.78 1.04 0.60", "C3 0.34 2.36 0.56", "Al4 0.71 -0.69 -1.81", "C 2.03 0.75 1.15", "C 2.83 1.78 1.61", "C 2.43 3.11 1.50", "C 1.17 3.40 0.99", "H -0.92 0.38 -0.29", "H -0.11 -0.80 0.61", "H 2.37 -0.28 1.17", "H 3.81 1.54 2.02", "H 3.08 3.90 1.83", "H 0.82 4.42 0.91", "H -0.69 2.58 0.30", "O 2.48 -0.64 -1.57", "O 0.50 -2.51 -1.54", "O 0.49 1.10 -2.52", "O -1.74 1.61 -1.56", "O 1.05 -1.33 -3.67", "O -1.20 -0.93 -2.49", "Al -0.35 2.79 -1.96", "O -1.26 4.27 -1.57", "Al -0.43 -2.56 -3.24", "Al 2.85 -1.47 -3.25", "Al -1.28 0.77 -3.27", "O 0.02 -5.15 -1.56", "O -3.69 -0.24 -1.56", "O 2.93 2.01 -1.60", "Al 1.98 1.91 -3.27", "O 3.09 0.47 -3.71", "Al -3.46 1.53 -2.00", "Al -2.82 -1.73 -2.00", "Al 3.81 0.53 -2.00", "Al 1.37 -3.98 -1.98", "O 1.27 3.59 -2.51", "O 3.01 -3.18 -2.49", "Al 0.46 -0.95 -5.35", "Al 3.15 3.78 -1.98"]}, "run_times": ["the ground state of a slab in VASP, in PBEsol and then r²SCAN and then HSE06, with its answer to a field (164 atoms): 1,728 s on 16 vCPUs (AMD EPYC).", "a core hole of a slab in VASP, in PBEsol and then r²SCAN and then HSE06, 4 runs (164 atoms): 738 to 930 s each on 16 vCPUs (Intel Xeon)."]}